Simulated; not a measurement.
{"material": "amorphous C₃₉B₃₀H₂₀N₁₁ at 2.471 g/cm³", "family": "covalent amorphous films", "design": {"base": "C", "second": "H", "second_percent": 20, "third": "N", "third_percent": 11, "fourth": "B", "fourth_percent": 30, "packing": 87}, "nominal_atomic_percent": {"B": 30.0, "C": 39.0, "H": 20.0, "N": 11.0}, "method": "One cell of this glass, which learned potentials quenched from the melt and DFT then relaxed. One cell's values scatter about the glass's. Springs hindered gas molecules from forming while it was hot, and where there is Si they also hinder any O from bonding to C or H. The density is an input. So fast a quench leaves far more dangling bonds than a real film has, and the composition may really crystallise or unmix. VASP then calculated the cells in r²SCAN+rVV10 at one k-point, without spin. A cell counts as relaxed if no force is over 0.15 eV/Å. A learned potential proposes how the ions follow a strain or a field, and directions in which it slides are pinned. That can leave one cell's modulus a fifth too high. The moduli are Voigt's averages, an upper bound. Neighbours are counted within 0.4 Å of the sum of their covalent radii but not across four-membered rings, and their means are over the atoms other than hydrogen. The mean bond length averages each kind of bond's median, and leaves out bonds to hydrogen. The formation energy is from the elements' crystals and molecules, whose runs had their own cutoff and k-meshes, with no correction. The electrons' responses are plain r²SCAN's. The spectrum is of independent electrons on a finer mesh, with the empty bands raised by HSE06's shift. The index is at 633 nm, from ε∞ in a finite field, with that spectrum's dispersion. A defect's absorption can pull a cell's index below √ε∞.", "check_against_measurements": {"summary": "Against measurements on deposited films, at their measured densities, this method's mean error, and its root-mean-square error in a change, were: Young's modulus 15% high and 31% (9 cases, and 4 with no value); index 31% high and 76% (10 cases, and 7 with no value); dielectric constant κ 4% low and 23% (13 cases, and 1 with no value). Over amorphous materials of all sorts, they were 1% high and 2% for 50 bond lengths, and 1% high and 13% for 53 coordination numbers. The index did no better than predicting no change. No formation energy or thermal conductivity was compared.", "properties": {"Young's modulus": {"bar": "missed, with an error in a change of 31%, against a bar of 22% and 143% for predicting no change", "least_change_taken_as_resolved": "37%"}, "dielectric constant κ": {"bar": "missed, with an error in a change of 23%, against a bar of 15% and 40% for predicting no change", "least_change_taken_as_resolved": "27%"}, "mean bond length": {"bar": "missed, with an error in a change of 2.7% among films, against a bar of 2% and 22% for predicting no change", "least_change_taken_as_resolved": "4%"}, "mean coordination number": {"bar": "missed, with an error in a change of 13% (15% among films), against a bar of 10% and 69% for predicting no change", "least_change_taken_as_resolved": "17%"}}, "failed": {"refractive index": "an error in a change of 76%, against a bar of 3.5% and 18% for predicting no change"}}, "atoms_in_the_cell": {"B": 34, "C": 45, "H": 23, "N": 13}, "density_g_per_cm3": 2.471, "youngs_modulus_gpa": 325.131, "mean_coordination": 3.739, "mean_bond_length_angstrom": 1.564, "formation_energy_ev_per_atom": 0.086, "pressure_gpa": 9.694, "refractive_index": 2.601, "bulk_modulus_gpa": 213.277, "shear_modulus_gpa": 130.478, "electronic_dielectric_constant": 8.792, "hse06_gap_between_levels_at_gamma_ev": 1.03, "failures": [], "structure_from_the_learned_potential": {"cubic_cell_side_angstrom": 9.078, "positions_angstrom": {"B": [[6.821, 5.3, 2.627], [1.215, 3.01, 7.317], [5.266, 5.84, 3.144], [3.404, 8.358, 0.147], [3.023, 2.768, 7.316], [1.778, 3.168, 2.075], [1.654, 5.927, 4.234], [7.395, 1.733, 5.107], [1.69, 5.36, 6.646], [8.299, 8.573, 5.345], [4.764, 0.528, 0.477], [3.363, 1.893, 0.032], [8.24, 4.771, 7.303], [6.074, 7.767, 4.71], [5.178, 0.943, 3.892], [3.498, 6.429, 7.544], [0.169, 7.224, 7.403], [8.506, 8.73, 9.012], [5.485, 5.142, 7.18], [1.493, 7.018, 8.822], [3.252, 1.03, 2.228], [7.519, 5.535, 8.622], [8.078, 6.052, 5.279], [3.786, 5.465, 5.21], [0.638, 1.631, 4.606], [3.124, 1.45, 4.857], [8.092, 1.861, 7.728], [8.654, 6.982, 3.374], [7.037, 7.788, 1.571], [2.009, 3.916, 4.428], [4.403, 8.058, 2.768], [2.771, 5.316, 3.057], [8.966, 4.342, 3.571], [0.126, 4.209, 8.669]], "C": [[7.321, 4.14, 3.811], [7.781, 6.552, 2.149], [6.267, 1.025, 0.463], [8.654, 0.358, 3.146], [1.986, 6.794, 7.21], [2.333, 1.9, 1.325], [0.413, 4.011, 2.058], [2.68, 6.093, 1.699], [7.007, 1.999, 2.472], [1.76, 0.843, 5.17], [1.493, 8.87, 6.057], [5.852, 3.647, 6.82], [0.363, 2.779, 5.946], [4.054, 6.946, 8.866], [4.19, 0.615, 6.885], [0.447, 5.062, 0.89], [8.415, 6.149, 0.766], [5.947, 2.063, 4.692], [4.116, 3.088, 8.477], [7.313, 3.876, 6.382], [7.446, 0.136, 0.999], [5.671, 2.928, 8.115], [4.939, 6.698, 1.859], [1.772, 5.697, 0.593], [2.47, 7.955, 6.382], [0.081, 2.701, 8.544], [6.528, 1.668, 8.202], [4.999, 7.434, 5.82], [6.815, 2.809, 3.686], [8.914, 0.461, 7.776], [5.076, 2.877, 5.689], [3.855, 2.005, 6.146], [7.143, 4.771, 5.13], [3.847, 8.401, 6.004], [0.698, 3.207, 4.59], [8.194, 6.274, 6.891], [4.527, 6.104, 6.397], [8.402, 0.758, 4.49], [8.031, 2.544, 6.237], [6.105, 2.091, 1.479], [5.541, 7.026, 8.752], [7.883, 0.91, 2.183], [0.143, 8.568, 6.618], [0.47, 8.291, 2.975], [3.733, 0.549, 8.363]], "H": [[3.453, 7.778, 3.434], [2.352, 4.975, 0.006], [1.35, 8.425, 3.597], [3.637, 3.298, 3.102], [3.711, 8.798, 4.997], [2.092, 6.998, 4.501], [0.273, 2.157, 0.365], [6.462, 4.658, 1.666], [2.402, 7.098, 2.031], [5.328, 2.835, 1.456], [5.895, 7.829, 8.094], [2.091, 8.107, 0.174], [8.705, 3.324, 1.751], [5.262, 0.56, 6.822], [1.528, 1.252, 0.975], [6.136, 5.178, 5.177], [0.844, 0.784, 8.072], [4.621, 3.639, 5.051], [6.361, 0.929, 7.432], [0.801, 8.187, 1.951], [3.992, 4.011, 9.042], [6.141, 3.559, 8.874], [7.289, 6.869, 6.971]], "N": [[2.722, 3.74, 3.073], [5.549, 8.664, 3.601], [7.574, 7.425, 4.704], [6.087, 5.725, 8.342], [3.908, 8.938, 1.567], [2.42, 4.92, 5.454], [3.964, 6.154, 1.05], [0.026, 7.379, 9.045], [0.741, 4.548, 7.31], [3.781, 1.348, 3.54], [0.166, 5.794, 4.188], [4.111, 5.49, 3.847], [5.845, 7.284, 1.027]]}}, "structure_relaxed_by_dft": {"cubic_cell_side_angstrom": 9.078, "positions_angstrom": {"B": [[6.89, 5.3, 2.535], [1.256, 2.951, 7.41], [5.237, 6.269, 3.39], [3.39, 8.302, 0.141], [3.022, 2.781, 7.256], [1.815, 3.168, 2.043], [1.577, 5.9, 4.174], [7.461, 1.786, 5.171], [1.688, 5.267, 6.52], [8.335, 8.608, 5.351], [4.866, 0.378, 0.457], [3.325, 1.834, 0.009], [8.189, 4.793, 7.301], [6.046, 7.604, 4.51], [5.218, 0.962, 3.882], [3.479, 6.404, 7.574], [0.223, 7.2, 7.389], [8.519, 8.738, 9.035], [5.458, 5.12, 7.202], [1.485, 6.956, 8.817], [3.292, 1.002, 2.225], [7.506, 5.54, 8.675], [8.045, 6.099, 5.275], [3.818, 5.443, 5.244], [0.692, 1.78, 4.783], [3.148, 1.405, 4.815], [8.099, 1.883, 7.727], [8.641, 7.063, 3.402], [7.026, 7.813, 1.584], [2.046, 4.02, 4.345], [4.403, 8.091, 2.791], [2.841, 5.248, 3.085], [8.978, 4.328, 3.558], [8.937, 4.166, 8.799]], "C": [[7.173, 4.226, 3.774], [7.804, 6.6, 2.162], [6.296, 1.005, 0.465], [8.699, 0.443, 3.17], [1.973, 6.713, 7.18], [2.369, 1.874, 1.322], [0.412, 3.986, 2.053], [2.658, 6.062, 1.741], [6.977, 2.055, 2.46], [1.808, 0.885, 5.261], [1.515, 8.877, 6.087], [5.777, 3.642, 6.817], [0.34, 3.147, 6.019], [4.039, 6.855, 8.915], [4.223, 0.585, 6.844], [0.408, 5.045, 0.883], [8.423, 6.201, 0.787], [5.989, 2.073, 4.702], [4.077, 3.024, 8.431], [7.2, 3.944, 6.388], [7.468, 0.142, 1.038], [5.635, 2.892, 8.101], [4.98, 6.668, 1.903], [1.764, 5.638, 0.595], [2.464, 7.915, 6.356], [0.118, 2.713, 8.548], [6.545, 1.662, 8.197], [4.999, 7.395, 5.797], [6.74, 2.881, 3.657], [8.876, 0.459, 7.768], [5.066, 2.867, 5.667], [3.845, 1.96, 6.136], [7.06, 4.855, 5.122], [3.852, 8.367, 5.968], [0.7, 3.305, 4.556], [8.196, 6.309, 6.887], [4.55, 6.14, 6.443], [8.499, 0.843, 4.545], [8.006, 2.696, 6.244], [6.087, 2.099, 1.465], [5.527, 6.959, 8.773], [7.885, 0.944, 2.236], [0.161, 8.56, 6.633], [0.499, 8.346, 3.001], [3.796, 0.487, 8.363]], "H": [[3.425, 7.862, 3.44], [2.337, 4.882, 0.038], [1.386, 8.486, 3.635], [3.686, 3.256, 3.073], [3.694, 8.705, 4.939], [2.096, 6.915, 4.493], [0.384, 2.171, 0.36], [6.492, 4.699, 1.574], [2.364, 7.073, 2.04], [5.285, 2.822, 1.421], [5.853, 7.76, 8.08], [2.08, 8.091, 0.131], [8.744, 3.234, 1.773], [5.295, 0.537, 6.747], [1.567, 1.182, 1.021], [6.06, 5.263, 5.182], [0.812, 0.728, 8.14], [4.6, 3.597, 5.004], [6.372, 0.906, 7.435], [0.843, 8.244, 1.974], [3.93, 3.934, 9.03], [6.066, 3.527, 8.879], [7.313, 6.947, 7.004]], "N": [[2.782, 3.711, 3.021], [5.554, 8.708, 3.553], [7.617, 7.477, 4.68], [6.081, 5.674, 8.383], [3.927, 8.908, 1.557], [2.593, 4.736, 5.544], [3.97, 6.103, 1.123], [0.048, 7.376, 9.071], [0.576, 4.411, 6.883], [3.802, 1.344, 3.538], [0.143, 5.776, 4.191], [4.105, 5.548, 3.891], [5.826, 7.31, 1.031]]}}, "run_times": ["melt and quenches on learned NEPs in LAMMPS, and an anneal on PET-MAD-S 1.6, 6 runs (114 to 118 atoms): 7,515 to 8,901 s each on 4 vCPUs (AMD EPYC).", "r²SCAN+rVV10 relaxation in VASP, 6 runs (114 to 118 atoms): 418 to 901 s each on 16 vCPUs (AMD EPYC, Intel Xeon).", "r²SCAN response to a field in VASP, 3 runs (114 to 115 atoms): 490 to 1,019 s each on 16 vCPUs (AMD EPYC, Intel Xeon).", "r²SCAN+rVV10 force constants in VASP, 2 runs (115 atoms): 610 to 968 s each on 16 vCPUs (AMD EPYC).", "r²SCAN+rVV10 elastic constants in VASP, 6 runs (114 to 118 atoms): 535 to 1,323 s each on 16 vCPUs (AMD EPYC, Intel Xeon).", "HSE06 levels in VASP, 4 runs (114 to 115 atoms): 49 to 70 s each on 16 vCPUs (AMD EPYC).", "r²SCAN optical spectrum in VASP, 4 runs (114 to 115 atoms): 199 to 847 s each on 16 vCPUs (AMD EPYC).", "r²SCAN+rVV10 force constants in VASP, with no result: 479 s on 16 vCPUs (AMD EPYC).", "r²SCAN response to a field in VASP, with no result: 2,441 s on 16 vCPUs (AMD EPYC)."]}